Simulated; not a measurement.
{"series": "Fe on Hf's site in different crystals", "what_changes": "the host, in order of its band gap", "about": "These values are gathered from the members' own records, and the series may have further members that aren't given here. A pair of members is compared in the methods that have both. The methods disagree on it if two put it in opposite orders, each by more than any stated margin, and it's otherwise too close to tell if one is within that margin. Signs are counted likewise. A percentage is null where the mean size is within the margin. Agreement between methods doesn't show that they're right.", "quantities": [{"quantity": "the donor level, at which it stops being positive, in eV below the conduction-band bottom", "methods_and_checks": ["Each member is one guest atom in a supercell at one k-point, corrected for the cell's size, and usually by a larger cell in r²SCAN, which in narrow gaps has four. With VASP its structures were searched for in PBEsol and relaxed in r²SCAN, with rVV10 where that is named. The hybrids HSE06 and DD-RSH-CAM, in our DFT code, start mainly from those and from each other's, and r²SCAN's levels are set against HSE06's band edges, so the three aren't independent. Spin–orbit coupling is left out. Where an element has several sites, members may be on different ones. A value that isn't settled is left out, and the members' own records have further doubts. On 104 measured levels r²SCAN was 14% of the gap off on average, which passed our mark. It missed on 3d metals on a site and in Ge. On 105 measured levels HSE06 was 13% of the gap off on average, which passed our mark. It missed on 3d metals on a site, on interstitials and in Ge. On 98 measured levels DD-RSH-CAM was 16% of the gap off on average, which passed our mark. It missed on 3d metals on a site, on interstitials, in Ge, on single acceptors, on interstitial hydrogen and on 3d metals. The tests of the method as it's run here weren't blind: the calculation, and our rules for which values count, were refined after results on those cases had been seen, though nothing was fitted to them. In earlier blind tests against measurement, all three passed our mark on hydrogen and missed it on single donors, and r²SCAN passed it on 3d metals and missed it on single acceptors. A level in the gap is never negative, so the tally of signs says nothing here."], "members": [{"member": "HfZrO4 (Cmmm)", "note": "It is (+2/−1) in DD-RSH-CAM.", "r²SCAN": 4.23, "HSE06": 4.84, "DD-RSH-CAM": 5.21}, {"member": "HfZrO4 (P-1)", "note": "It is (+2/−1) in HSE06. It isn't settled in DD-RSH-CAM.", "r²SCAN": 4.27, "HSE06": 4.61}, {"member": "HfZrO4 (P2_1)", "note": "It isn't settled in HSE06 and DD-RSH-CAM. It has no larger supercell.", "r²SCAN": 4.52}, {"member": "HfO2 (P2_1/c)", "note": "It is (+2/−1) in HSE06. It is (+2/0) in DD-RSH-CAM. It has no larger supercell.", "r²SCAN": 4.68, "HSE06": 4.91, "DD-RSH-CAM": 5.47}, {"member": "HfO2 (Pca2_1)", "note": "It is (+3/0) in HSE06. It isn't settled in DD-RSH-CAM.", "r²SCAN": 4.96, "HSE06": 5.34}], "agreement": {"margin": 0.05, "all methods": {"on_each_member's_sign": {"agree": 4, "disagree": 0}, "on_each_pair's_order": {"agree": 5, "disagree": 0, "too_close_to_tell": 1}}, "HSE06 against r²SCAN": {"on_each_member's_sign": {"agree": 4, "disagree": 0}, "on_each_pair's_order": {"agree": 5, "disagree": 0, "too_close_to_tell": 1}, "mean_difference": 0.39, "mean_absolute_difference_as_percent_of_the_mean_size": 8.6, "mean_absolute_difference_in_changes_between_members_as_percent_of_their_mean_size": 45.4}, "DD-RSH-CAM against r²SCAN": {"on_each_member's_sign": {"agree": 2, "disagree": 0}, "on_each_pair's_order": {"agree": 1, "disagree": 0}, "mean_difference": 0.885, "mean_absolute_difference_as_percent_of_the_mean_size": 19.9, "mean_absolute_difference_in_changes_between_members_as_percent_of_their_mean_size": 42.2}}}, {"quantity": "the acceptor level, at which it turns negative, in eV above the valence-band top", "methods_and_checks": ["Each member is one guest atom in a supercell at one k-point, corrected for the cell's size, and usually by a larger cell in r²SCAN, which in narrow gaps has four. With VASP its structures were searched for in PBEsol and relaxed in r²SCAN, with rVV10 where that is named. The hybrids HSE06 and DD-RSH-CAM, in our DFT code, start mainly from those and from each other's, and r²SCAN's levels are set against HSE06's band edges, so the three aren't independent. Spin–orbit coupling is left out. Where an element has several sites, members may be on different ones. A value that isn't settled is left out, and the members' own records have further doubts. On 104 measured levels r²SCAN was 14% of the gap off on average, which passed our mark. It missed on 3d metals on a site and in Ge. On 105 measured levels HSE06 was 13% of the gap off on average, which passed our mark. It missed on 3d metals on a site, on interstitials and in Ge. On 98 measured levels DD-RSH-CAM was 16% of the gap off on average, which passed our mark. It missed on 3d metals on a site, on interstitials, in Ge, on single acceptors, on interstitial hydrogen and on 3d metals. The tests of the method as it's run here weren't blind: the calculation, and our rules for which values count, were refined after results on those cases had been seen, though nothing was fitted to them. In earlier blind tests against measurement, all three passed our mark on hydrogen and missed it on single donors, and r²SCAN passed it on 3d metals and missed it on single acceptors. A level in the gap is never negative, so the tally of signs says nothing here."], "members": [{"member": "HfZrO4 (Cmmm)", "note": "It is (+2/−1) in DD-RSH-CAM.", "r²SCAN": 1.2, "HSE06": 0.72, "DD-RSH-CAM": 1.31}, {"member": "HfZrO4 (P-1)", "note": "It is (+2/−1) in HSE06.", "r²SCAN": 1.23, "HSE06": 0.84, "DD-RSH-CAM": 1.53}, {"member": "HfZrO4 (P2_1)", "note": "It isn't settled in DD-RSH-CAM. It has no larger supercell.", "r²SCAN": 1.41, "HSE06": 0.84}, {"member": "HfO2 (P2_1/c)", "note": "It is (+2/−1) in HSE06. It has no larger supercell.", "r²SCAN": 1.14, "HSE06": 0.81, "DD-RSH-CAM": 1.52}, {"member": "HfO2 (Pca2_1)", "note": "It isn't settled in DD-RSH-CAM.", "r²SCAN": 1.32, "HSE06": 0.83}], "agreement": {"margin": 0.05, "all methods": {"on_each_member's_sign": {"agree": 5, "disagree": 0}, "on_each_pair's_order": {"agree": 2, "disagree": 1, "too_close_to_tell": 7}}, "HSE06 against r²SCAN": {"on_each_member's_sign": {"agree": 5, "disagree": 0}, "on_each_pair's_order": {"agree": 2, "disagree": 1, "too_close_to_tell": 7}, "mean_difference": -0.452, "mean_absolute_difference_as_percent_of_the_mean_size": 35.9, "mean_absolute_difference_in_changes_between_members_as_percent_of_their_mean_size": 87.9}, "DD-RSH-CAM against r²SCAN": {"on_each_member's_sign": {"agree": 3, "disagree": 0}, "on_each_pair's_order": {"agree": 0, "disagree": 1, "too_close_to_tell": 2}, "mean_difference": 0.263, "mean_absolute_difference_as_percent_of_the_mean_size": 22.1, "mean_absolute_difference_in_changes_between_members_as_percent_of_their_mean_size": 300.0}}}, {"quantity": "formation energy from the elements at 0 K, with the Fermi level in mid-gap, in eV", "methods_and_checks": ["The guest comes from its element at 0 K, and any atom that it replaces returns to its own, so no compound limits their chemical potentials. The Fermi level is in the middle of HSE06's gap, and each method has its own lowest charge there. The elements have r²SCAN's structures and magnetic orders in each method, but for weak moments and moves worth under 0.05 eV, and any change that r²SCAN found in a larger supercell is added in each. Unless it's noted otherwise, the r²SCAN and rev-vdW-DF2 values are VASP's, shifted by our DFT code's difference from it on single points in r²SCAN. The HSE06 value comes from the same code and supercells as its levels, with no dispersion forces. The rev-vdW-DF2 value comes from single points in VASP on r²SCAN's structures and spins, at each charge within 0.5 eV of the lowest in r²SCAN. HSE06's and rev-vdW-DF2's formation energies haven't been checked against measurements."], "members": [{"member": "HfZrO4 (Cmmm)", "note": "HSE06's value rests on elemental Fe and Hf, and a hybrid is poorly suited to a magnetic metal. The shift of VASP's values is 0.33 eV downwards.", "r²SCAN": 6.91, "HSE06": 6.28, "rev-vdW-DF2": 7.09}, {"member": "HfZrO4 (P-1)", "note": "HSE06's value rests on elemental Fe and Hf, and a hybrid is poorly suited to a magnetic metal. The shift of VASP's values is 0.30 eV downwards.", "r²SCAN": 7.24, "HSE06": 6.63, "rev-vdW-DF2": 7.43}, {"member": "HfZrO4 (P2_1)", "note": "The shift of VASP's values is 0.30 eV downwards. It has no larger supercell.", "r²SCAN": 7.03, "rev-vdW-DF2": 7.24}, {"member": "HfO2 (P2_1/c)", "note": "HSE06's value rests on elemental Fe and Hf, and a hybrid is poorly suited to a magnetic metal. The shift of VASP's values is 0.30 eV downwards. It has no larger supercell.", "r²SCAN": 7.05, "HSE06": 6.43, "rev-vdW-DF2": 7.27}, {"member": "HfO2 (Pca2_1)", "note": "HSE06's value rests on elemental Fe and Hf, and a hybrid is poorly suited to a magnetic metal. The shift of VASP's values is 0.29 eV downwards.", "r²SCAN": 6.84, "HSE06": 6.23, "rev-vdW-DF2": 7.1}], "agreement": {"margin": 0.1, "all methods": {"on_each_member's_sign": {"agree": 5, "disagree": 0}, "on_each_pair's_order": {"agree": 8, "disagree": 0, "too_close_to_tell": 2}}, "rev-vdW-DF2 against r²SCAN": {"on_each_member's_sign": {"agree": 5, "disagree": 0}, "on_each_pair's_order": {"agree": 8, "disagree": 0, "too_close_to_tell": 2}, "mean_difference": 0.212, "mean_absolute_difference_as_percent_of_the_mean_size": 3.0, "mean_absolute_difference_in_changes_between_members_as_percent_of_their_mean_size": 20.2}, "HSE06 against r²SCAN": {"on_each_member's_sign": {"agree": 4, "disagree": 0}, "on_each_pair's_order": {"agree": 5, "disagree": 0, "too_close_to_tell": 1}, "mean_difference": -0.617, "mean_absolute_difference_as_percent_of_the_mean_size": 8.8, "mean_absolute_difference_in_changes_between_members_as_percent_of_their_mean_size": 5.2}}}]}